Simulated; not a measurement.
{"formula": "Ca2Cu4GaSn3", "space_group": "P-4m2", "property": "optical response and colour of a metal", "method": {"name": "r²SCAN", "program": "dft", "known_error": "In our tests on 21 metals, its reflectance near 633 nm missed the measured one by 4 percentage points in the median, but by 19 to 28 in copper, TiN and AuAl₂, and in an earlier test by 38 in VN."}, "notes": ["The spectrum is that of independent particles, without local fields or spin–orbit coupling. The free electrons' damping isn't calculated, but taken as 0.1 eV. The transitions between bands are smeared by 0.1 eV, and their lifetimes, which would smooth peaks and dips, are left out.", "A reflectance is a flat surface's at normal incidence, and the colour is that of its mirror reflection in daylight. They and ε are means over polarisations. The film is free-standing and has that mean ε, and the sunlight is AM1.5G. The sphere is far smaller than the wavelength, and a value for a range is a mean over photon energy. The dip is the lowest clear local minimum from 390 to 750 nm, and its place is only rough.", "r²SCAN puts the filled d bands of Cu too high, so any transitions from them begin too low, in a true metal by some tenths of an eV.", "The lowest plasmon is taken as the first energy at which ε₁ rises through zero with an ε₂ under 2, or under 5 if that zero is sharp. The strongest peak of energy loss can lie far higher. Over 8 eV ε₁ often grazes zero, so the plasmon can be many eV wide, and another zero could have counted. Its energy hasn't been tested against measurement."], "structure": {"cell": {"a": 4.313, "c": 10.758}, "sites": [["Ca", "2g", 0, 0.5, 0.2477], ["Cu", "1a", 0, 0, 0], ["Cu", "1b", 0.5, 0.5, 0], ["Cu", "2g", 0, 0.5, 0.6308], ["Ga", "1c", 0.5, 0.5, 0.5], ["Sn", "1d", 0, 0, 0.5], ["Sn", "2g", 0, 0.5, 0.8675]], "relaxed_in": "r²SCAN", "starting_structure": "a calculated one from the Alexandria database"}, "values": {"unscreened_plasma_energy_of_free_electrons_eV": 5.92, "least_unscreened_plasma_energy_over_polarisations_eV": 5.61, "polarisation_of_plasmon_and_onset": "none, as they are those of the mean ε", "lowest_plasmon_eV": 12.95, "interband_onset_eV": null, "reflectance_percent": {"450 nm": 41, "550 nm": 57, "633 nm": 67, "650 nm": 68}, "permittivity_at_633_nm": {"ε1": -10, "ε2": 11}, "dip_in_reflectance": {"wavelength_nm": 480, "reflectance_percent": 39}, "interband_ε2": {"0.5 eV": 49, "0.75 eV": 35, "1 eV": 18, "1.25 eV": 16, "1.5 eV": 17, "2 eV": 9.8, "3 eV": 9.4, "5 eV": 5.9}, "plasmonic_quality_−ε1/ε2_at_633_nm": 0.92, "colour_CIELAB": {"L*": 80, "a*": 5, "b*": 17, "C*": 18}, "sunlight_absorbed_by_an_opaque_piece_percent": 34, "daylight_through_a_10_nm_film_percent": 42, "width_of_hyperbolic_range_eV": 0.0, "absorption_of_a_small_sphere_in_water_um2_per_um3": {"400 to 700 nm": 25, "700 to 1350 nm": 5.2}, "mean_interband_ε2_from_800_to_2500_nm": 25}, "ground_state": {"method": "r²SCAN", "program": "dft", "energy_above_hull_meV_per_atom": 39, "magnetic_order": "none"}, "notes_on_the_results": {"notes": ["The free electrons' plasma energy is 5.92 eV (6.1 across c and 5.6 along c). The mean ε₁ first rises through zero at 2.63 eV, but with an ε₂ of 8.5 that is too damped to count as a plasmon. The lowest zero that is sharp, or has little loss, is the plasmon at 12.95 eV.", "Up to 8 eV, the mean ε₂ of the transitions between bands has a local peak of 11 at 3.5 eV. It is already over 1 at 0.3 eV, the lowest energy that is looked at, so no onset is given. A clear window, in which it stays under 1 just above the plasmon, is looked for only where the plasmon lies under 5 eV.", "At 633 nm, depending on the polarisation, it reflects 69% across c and 64% along c, a contrast of 5 points.", "Between 0.5 and 5 eV, a small sphere of it in water absorbs with its most prominent peak at 2.39 eV, where its cross-section for each volume is 36 μm² per μm³ and ε is −2.3 + 5.1i for the polarisation that absorbs most. By 5 eV that cross-section has risen further, to 91. The sphere's plasmon needs ε₁ near −3.5 and a small ε₂.", "From 2.51 eV to 3.80 eV, ε₁ is negative for one polarisation and positive for another. But to count as hyperbolic it has to be larger in size than ε₂ in both, and no such range is 0.05 eV wide. Within that stretch it comes nearest at 2.55 eV, where ε is −1.3 + 9.0i across c and 0.74 + 5.3i along c."]}, "run_times": {"this_property": ["r²SCAN single point with independent-particle optics (10 atoms, 294 k-points, 147-point k-mesh for the optics, 146 bands, k·p interpolation between the k-points): 2.0 min on 4 vCPUs (Intel Xeon)."]}}